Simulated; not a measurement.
{"formula": "CaLa2Ga6", "space_group": "P6/mmm", "property": "Bader charges", "method": {"name": "r²SCAN, with Bader's analysis of the density", "program": "our DFT code", "known_error": "In our tests on over 100 crystals, our DFT code's and VASP's mean charges of an element differed by 0.01 e in the median, and by about 0.3 e at most, in perchlorates, where our DFT code's match a calculation with all the electrons."}, "notes": ["A Bader charge is not an oxidation state: in a salt it's usually smaller, and in an alloy it also counts how the atoms share the space.", "Our own script averages the atoms' charges, and gives any maximum of the density on a bond between two like atoms of a non-metal or metalloid to those atoms.", "Electrons between the atoms, as in an electride, count as an atom's unless the density has a maximum there."], "structure": {"cell": {"a": 7.406, "c": 4.477}, "sites": [["Ca", "1a", 0, 0, 0], ["La", "2c", "1/3", "2/3", 0], ["Ga", "6k", 0.3332, 0, 0.5]], "relaxed_in": "r²SCAN", "starting_structure": "a calculated one from the Alexandria database"}, "values": {"mean_charges_e": {"Ca": 1.41, "La": 1.47, "Ga": -0.72}, "mean_basin_volumes_Å3": {"Ca": 15.3, "La": 24.3, "Ga": 24.8}}, "ground_state": {"method": "r²SCAN", "program": "our DFT code", "energy_above_hull_meV_per_atom": 11, "magnetic_order": "none"}, "run_times": {"this_property": ["Our DFT code, r²SCAN single point with Bader charges (9 atoms, 539 k-points): 22 s on 4 vCPUs (AMD EPYC)."]}}